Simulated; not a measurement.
{"formula": "Sr2AlSi2", "space_group": "C2/m", "property": "plasma frequency and Fermi velocity", "method": {"name": "r²SCAN", "program": "The DFT code and BoltzTraP2 26.3.1", "known_error": "In our tests on 28 metals, its plasma frequencies missed the measured ones by 13% in the median and were mostly too high, most of all in the magnets Fe and FeSn, at 1.7 and 2.6 times the measured."}, "notes": ["BoltzTraP2 interpolated the bands from 5121 irreducible k-points. The sums over the Fermi surface are at 300 K, without spin–orbit coupling. The plasma frequency is Drude's, unscreened. All electrons are taken to have one mean free path λ, which isn't calculated. Correlations that make electrons heavier are left out."], "structure": {"cell": {"a": 11.838, "b": 4.469, "c": 10.885, "beta": 114.43}, "sites": [["Sr", "4i", 0.111, 0, 0.4109], ["Sr", "4i", 0.2809, 0, 0.8459], ["Al", "4i", 0.4472, 0, 0.1868], ["Si", "4i", 0.0362, 0, 0.915], ["Si", "4i", 0.4021, 0, 0.3909]], "relaxed_in": "r²SCAN", "starting_structure": "a calculated one from the Alexandria database"}, "values": {"plasma_frequency_eV": 2.31, "rms_fermi_velocity_1e5_m_per_s": 3.78, "resistivity_times_mean_free_path_1e-16_ohm_m2": 37.5, "lowest_plasma_frequency_eV": 1.65, "highest_plasma_frequency_eV": 2.82, "resistivity_times_mean_free_path_along_best_axis_1e-16_ohm_m2": 26.3, "resistivity_times_mean_free_path_along_worst_axis_1e-16_ohm_m2": 61.3}, "ground_state": {"method": "r²SCAN", "program": "dft", "energy_above_hull_meV_per_atom": 75, "magnetic_order": "none"}, "notes_on_the_results": {"notes": ["The plasma frequency is 2.82 eV along b, 2.30 along a and 1.65 normal to the ab plane, with a root mean square of 2.31. On their own k-mesh, these sums have 0.37 states per eV and atom at the Fermi level.", "The resistivity times λ is 26.3 × 10⁻¹⁶ Ω m² along b, 39.1 at 2° from a and 61.3 at 2° from the normal to the ab plane, with a harmonic mean of 37.5."]}, "run_times": {"this_property": ["r²SCAN single point with band energies, 11 runs (10 atoms, 200 k-points): from 10 s (bands at 82 k-points) to 37 s (bands at 1,713 k-points) on 16 vCPUs (AMD EPYC), summing to 3.8 min.", "BoltzTraP2, band interpolation and Boltzmann transport, 4 runs (10 atoms, 5 bands): from 2 s (82 irreducible k-points) to 11 s (1,713 irreducible k-points) on 4 vCPUs (Intel Xeon), summing to 20 s.", "BoltzTraP2, band interpolation and Boltzmann transport (10 atoms, 5 bands, 5,121 irreducible k-points): 60 s on 32 vCPUs (Intel Xeon).", "Together these used 95 vCPU-minutes."]}}